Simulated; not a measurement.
{"formula": "Hf5MoN6", "space_group": "C2/m", "property": "electric field gradients and quadrupole couplings", "method": {"name": "r²SCAN", "program": "dft", "known_error": "In our tests on 74 crystals, 83 quadrupole couplings of various elements lay typically 10% from the measured ones, and within 25% four times in five, though small ones can be far off."}, "notes": ["The gradients are for atoms at rest. Vzz is the tensor's principal value of largest size. A coupling is the size of eQVzz/h, for the isotope's tabulated quadrupole moment Q (Stone, IAEA, INDC(NDS)-0833, 2021). A site's number counts its element's sites in the structure's order.", "Spin–orbit coupling is left out, which can move the gradients at and beside Hf. In our tests it moved some heavy elements' by next to nothing, and Bi's in Bi₂Se₃ by over half."], "caution": "Some of these results are doubtful; see the notes after them.", "values": {"sites": {"Hf1": {"Vzz_1e21_V_per_m2": -6.2, "asymmetry": 0.56, "isotope": "177Hf", "quadrupole_coupling_size_MHz": 505, "highest_NQR_line_MHz": 105}, "Hf2": {"Vzz_1e21_V_per_m2": 3.21, "asymmetry": 0.04, "isotope": "177Hf", "quadrupole_coupling_size_MHz": 262, "highest_NQR_line_MHz": 56.1}, "Hf3": {"Vzz_1e21_V_per_m2": -2.28, "asymmetry": 0.82, "isotope": "177Hf", "quadrupole_coupling_size_MHz": 186, "highest_NQR_line_MHz": 37.0}, "Mo": {"Vzz_1e21_V_per_m2": null}, "N1": {"Vzz_1e21_V_per_m2": 1.92, "asymmetry": 0.18, "Vzz_axis": "along its bonds to Hf and Mo", "isotope": "14N", "quadrupole_coupling_size_MHz": 0.949, "highest_NQR_line_MHz": 0.754}, "N2": {"Vzz_1e21_V_per_m2": 1.79, "asymmetry": 0.18, "Vzz_axis": "along its bonds to Hf and Mo", "isotope": "14N", "quadrupole_coupling_size_MHz": 0.883, "highest_NQR_line_MHz": 0.702}}}, "structure": {"cell": {"a": 5.514, "b": 9.551, "c": 5.49, "beta": 109.17}, "sites": [["Hf", "2a", 0, 0, 0], ["Hf", "4g", 0, 0.3427, 0], ["Hf", "4h", 0, 0.1658, 0.5], ["Mo", "2d", 0, 0.5, 0.5], ["N", "4i", 0.2394, 0, 0.747], ["N", "8j", 0.2434, 0.1723, 0.2439]], "relaxed_in": "r²SCAN", "starting_structure": "a calculated one from the Alexandria database"}, "ground_state": {"method": "r²SCAN", "program": "dft", "energy_above_hull_meV_per_atom": 105, "magnetic_order": "none"}, "notes_on_the_results": {"notes": ["In 10²¹ V/m², Vzz comes out as −0.26 (asymmetry 0.16) at Mo. That isn't given as a value, since it changes much with the k-points.", "By Löwdin's projections, N1's p orbital along the axis of Vzz holds 1.37 electrons, and the two across it 1.43 each on average; N2's p orbital along the axis of Vzz holds 1.38 electrons, and the two across it 1.44 each on average. These counts move charge from anions to cations, so they compare only between sites with like neighbours, and to about 0.03 electron. In our tests an imbalance of under 0.2 electron followed the gradient poorly.", "At Hf1, Hf2 and Hf3, a coarser mesh of k-points may change the gradient by up to a quarter, or by 0.04 × 10²¹ V/m² where it is small.", "Where the asymmetry is near 1, Vzz's sign and axis say little."]}, "run_times": {"this_property": ["r²SCAN single point with electric field gradients, 2 runs (12 atoms): 26 s (9×9×9 k-mesh) and 29 s (1,584 k-points) on 16 vCPUs (AMD EPYC).", "r²SCAN single point (12 atoms, 9×9×9 k-mesh): 29 s on 16 vCPUs (AMD EPYC).", "Together these used 22 vCPU-minutes."]}}